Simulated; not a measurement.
{"formula": "GdAl3(BO3)4", "space_group": "C2", "property": "Mössbauer parameters", "of": {"nucleus": "155Gd"}, "method": {"name": "r²SCAN", "program": "dft", "known_error": "In our tests its isomer shifts missed 17 measured ones by 0.02 mm/s on average, of a range of 0.7."}, "notes": ["The parameters are for atoms at rest. Velocities are for the γ ray of 86.5 keV. The coupling is eQVzz, for the ground level's tabulated quadrupole moment Q of +1270 mb (Stone, IAEA, INDC(NDS)-0833, 2021). A site's number counts its element's sites in the structure's order.", "The isomer shift is against a source in SmPd₃, from the density at the nucleus by a straight line that is fitted to the measured shifts of 17 sites. Thirteen of those sites are in closely related silicides, and none is in an oxide. In our tests on three metals, Vzz was 0.4 to 1.6 times the measured one.", "Spin–orbit coupling is left out, which can move the gradients at and beside Gd. In our tests it moved some heavy elements' by next to nothing, and Bi's in Bi₂Se₃ by over half.", "The gradients are those of the magnetic state, whose order, uneven filling of the orbitals or slight distortion can give a site a gradient or an asymmetry that the structure's symmetry forbids.", "The remaining notes are on the crystal's structure and ground state.", "The gap in r²SCAN is typically 20 to 30% too narrow, by our tests.", "r²SCAN can choose the wrong magnetic order, or give one to a crystal that really has none."], "caution": "The crystal's structure or ground state is in some doubt; see the notes after the results.", "values": {"sites": {"Gd1": {"isomer_shift_mm_per_s": 0.55, "quadrupole_coupling_mm_per_s": -3.89, "Vzz_1e21_V_per_m2": -8.83, "asymmetry": 0.07, "Vzz_axis": "at 50° to its shortest bond (to O)"}, "Gd2": {"isomer_shift_mm_per_s": 0.54, "quadrupole_coupling_mm_per_s": -4.06, "Vzz_1e21_V_per_m2": -9.23, "asymmetry": 0.26, "Vzz_axis": "at 51° to its shortest bond (to O)"}}, "mean_isomer_shift_mm_per_s": 0.54}, "structure": {"cell": {"a": 7.22, "b": 9.321, "c": 16.18, "beta": 90.5}, "sites": [["Gd", "2a", 0, -0.0028, 0], ["Gd", "4c", 0.1702, 0.9265, 0.668], ["Al", "2a", 0, 0.5504, 0], ["Al", "4c", 0.0376, 0.2111, 0.8143], ["Al", "4c", 0.1299, 0.7127, 0.8523], ["Al", "4c", 0.1673, 0.3723, 0.6656], ["Al", "4c", 0.2034, 0.705, 0.4813], ["B", "2b", 0, 0.4279, 0.5], ["B", "2b", 0, 0.9845, 0.5], ["B", "4c", 0.035, 0.6488, 0.3145], ["B", "4c", 0.1301, 0.1486, 0.3524], ["B", "4c", 0.1666, 0.4904, 0.1634], ["B", "4c", 0.1658, 0.9331, 0.1699], ["B", "4c", 0.2026, 0.2746, 0.9814], ["O", "2b", 0, 0.5762, 0.5], ["O", "2b", 0, 0.8363, 0.5], ["O", "4c", 0.008, 0.2252, 0.3031], ["O", "4c", 0.0231, 0.5041, 0.3255], ["O", "4c", 0.0316, 0.8654, 0.1234], ["O", "4c", 0.0379, 0.5654, 0.1177], ["O", "4c", 0.0686, 0.7246, 0.7411], ["O", "4c", 0.0983, 0.2002, 0.9255], ["O", "4c", 0.1248, 0.3535, 0.5492], ["O", "4c", 0.1396, 0.0035, 0.3414], ["O", "4c", 0.1387, 0.053, 0.5423], ["O", "4c", 0.1592, 0.7236, 0.3635], ["O", "4c", 0.1645, 0.3422, 0.1678], ["O", "4c", 0.1683, 0.0815, 0.1659], ["O", "4c", 0.1748, 0.6976, 0.9699], ["O", "4c", 0.192, 0.4192, 0.9936], ["O", "4c", 0.1989, 0.0586, 0.7906], ["O", "4c", 0.2064, 0.3577, 0.784], ["O", "4c", 0.2342, 0.2243, 0.4079]], "relaxed_in": "r²SCAN", "starting_structure": "a measured one from the Crystallography Open Database"}, "ground_state": {"method": "r²SCAN", "program": "dft", "energy_above_hull_meV_per_atom": 0, "magnetic_order": "ferromagnetic", "kind_of_order_is_decided_in_this_method": false}, "notes_on_the_results": {"notes": ["No hyperfine field is given, since in our tests at Eu and Gd its contact part was 3 to 8 times the whole measured field.", "The remaining notes are on the crystal's structure and ground state.", "The magnetic order is undecided, since the lowest states are too close to rank with confidence."]}, "run_times": {"this_property": ["r²SCAN single point with electric field gradients (60 atoms, 100 k-points, spin-polarised): 3.4 min on 16 vCPUs (AMD EPYC)."]}}